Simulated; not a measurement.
{"step": "SiH3F* → SiH2F* + H*", "face": "Mo(111)", "about": "Part of a network of reactions for the thermal atomic layer deposition of Mo on itself. The slab was cut from the crystal at rev-vdW-DF2's lattice (a = 3.149 Å), and is 9.7 Å thick, with its lowest 50% of atoms held. In rev-vdW-DF2 its surface energy is 8% above that of the lowest face that was tried, (110). In rev-vdW-DF2's tests of this slab with Cl, CO and an adatom, a finer k-mesh than the energies' moved an energy of adsorption by up to 0.03 eV (1.5%), a wider cell (where the site was the same) by 0.010 eV (0.6%), and more held layers by 0.06 eV (3.7%), where the percentages are of those energies' mean size.", "method": "Plane-wave PAW DFT in our DFT code. rev-vdW-DF2 made the structures and vibrations, from starts that learned potentials proposed, and r²SCAN+rVV10, optB88-vdW and RPBE are single points on those structures. optB88-vdW is close kin to rev-vdW-DF2, so their agreement shows little, and RPBE has no dispersion, so it binds large fragments too weakly. A star marks what is adsorbed. Each fragment is alone in its cell on a clean face, where a film that grows is crowded and rough. Energies are electronic, with no zero-point energy unless they say so. The slab is Mo84, with its lowest 42 atoms held, in a cell of 1.20 nm² by 25 Å, with a dipole correction. Its k-mesh is 2×2 shifted for structures and 3×3 shifted for energies, which are extrapolated from a Gaussian smearing of 0.2 eV. Each energy had a search for lower electronic states. rev-vdW-DF2's also tested for a magnet, and the other methods have spin only where it found one. Wavenumbers are with the slab held still, so by the reduced mass the stretch of a bond to one of its atoms is too low, by up to about half where that atom is much the lighter. Reactants and products are each at their lowest found, and apart, from runs that aren't among those timed here. For a metal complex that any cycle doses, a whole silane, H2, O2, O3 and N2O, that is only among the forms in which it lands from the gas. Free molecules and solids were relaxed in rev-vdW-DF2 too, in cells and meshes of their own, and each method has one cutoff for them and the slab. Atoms count as bonded within 1.22 times the sum of their covalent radii plus 0.1 Å, and hollows of different stacking aren't told apart.", "search": "The learned potential PET-MAD began 18 scans and 40 guesses with the bonds half made, and refined the lowest, which it also tried at 24 other places. Another learned potential climbed from 32 copies of the lowest tops. DFT tried 1 of the lowest paths, and a lower one may exist. Moves between sites and conformers are taken to be faster than the step. One calculator jumped between all these structures, which is the likely cause of any warning on its trajectory's energy.", "known_errors": ["Against 15 barriers of small molecules on Ru, Rh, Ir and NiAl, derived from measurements (three are those of functionals that match molecular beams, one of them RPBE), the mean absolute error was 0.41 eV (46% of the mean size) in rev-vdW-DF2, 0.50 (55%) in r²SCAN+rVV10, 0.35 (39%) in optB88-vdW and 0.16 (18%) in RPBE. On average rev-vdW-DF2 put the 7 from the gas 0.56 eV (77%) too low, the 5 splittings on the surface 0.29 eV (31%) too low and the 3 recombinations 0.28 eV (22%) too high. In rev-vdW-DF2, 29 differences between them of over 0.2 eV (0.87 on average) were 58% off, and 86% had the right sign. So rev-vdW-DF2 missed our pass mark (0.2 eV and 25%, with differences under 50% off and 85% right in sign). RPBE met it. Trends between faces are barely tested. No measured case had a halogen, a precursor or a large ligand, or was on Mo or a silicide.", "A random 162 steps were searched again on PET-MAD alone, about three times as hard and from another seed. In rev-vdW-DF2 its top was over 0.1 eV lower (about 14% of a typical barrier) in 24, and that much higher in 11. Only 10 of the lower ones were converged saddles that lead to the products, and those were at most 0.5 eV lower.", "As a test of the program alone, VASP made r²SCAN+rVV10 single points on the same structures for 1099 steps of smaller fragments without spin. Its barriers differed from our DFT code's by a mean 0.004 eV (0.6% of their mean size), and by at most 0.03."], "outcome": "The top is a saddle that was converged on DFT's forces, with a negative curvature along its mode. DFT relaxations from its two sides gave the structures before and after it. Those could stop at 0.05 eV/Å, so either may be a shelf and no true minimum.", "top_above_the_reactants_eV": {"rev-vdW-DF2": 0.03, "r²SCAN+rVV10": 0.03, "optB88-vdW": 0.03, "RPBE": 0.04, "range": "0.01 eV, of values near zero (0.00 eV without RPBE)"}, "top_above_the_free_molecule_eV": {"rev-vdW-DF2": -1.45, "r²SCAN+rVV10": -1.7, "optB88-vdW": -1.36, "RPBE": -0.88, "range": "0.82 eV, 61% of their mean size (0.34 eV without RPBE)", "signs": "agree"}, "reaction_energy_eV": {"rev-vdW-DF2": -1.56, "r²SCAN+rVV10": -1.82, "optB88-vdW": -1.43, "RPBE": -1.43, "range": "0.39 eV, 25% of their mean size (0.39 eV without RPBE)", "signs": "agree"}, "rates": {"about": "By transition-state theory, at kT/h over the highest in free energy of the top and the two sides, with no tunnelling, diffusion or count of equivalent paths. Where two fragments meet, a constant is per site, and is to be multiplied by both coverages. The adsorbate's atoms vibrate harmonically on a rigid slab, with imaginary modes and those under 50 cm⁻¹ raised to that, which understates the entropy of what is loosely bound.", "°C": [200, 300, 400], "forward": {"rev-vdW-DF2_zero_point_change_to_the_top_eV": -0.03, "rev-vdW-DF2_prefactor_over_the_top_at_300_°C_per_s": "5.3e+12", "log10_rate_constant_per_s": {"rev-vdW-DF2": [12.7, 12.7, 12.8], "r²SCAN+rVV10": [12.6, 12.7, 12.7], "optB88-vdW": [12.7, 12.7, 12.8], "RPBE": [12.6, 12.6, 12.7], "range": [0.1, 0.1, 0.1], "range_without_RPBE": [0.1, 0.0, 0.1]}}, "backward": {"rev-vdW-DF2_zero_point_change_to_the_top_eV": -0.03, "rev-vdW-DF2_prefactor_over_the_top_at_300_°C_per_s": "1.8e+13", "log10_rate_constant_per_s": {"rev-vdW-DF2": [-3.4, -0.4, 1.6], "r²SCAN+rVV10": [-6.2, -2.7, -0.3], "optB88-vdW": [-2.0, 0.7, 2.6], "RPBE": [-2.2, 0.6, 2.5], "range": [4.2, 3.4, 2.9], "range_without_RPBE": [4.2, 3.4, 2.9]}}, "from_the_gas": {"about": "Of an ideal gas that is trapped at every collision, and then either leaves or takes this step, on 15 sites a nm².", "collisions_per_site_and_s_at_10_Pa": [11000.0, 10000.0, 9600.0], "log10_chance_per_collision": {"rev-vdW-DF2": [0.0, 0.0, 0.0], "r²SCAN+rVV10": [0.0, 0.0, 0.0], "optB88-vdW": [0.0, 0.0, 0.0], "RPBE": [0.0, 0.0, 0.0], "range": [0.0, 0.0, 0.0], "range_without_RPBE": [0.0, 0.0, 0.0]}}}, "in_rev-vdW-DF2": {"apart": {"SiH3F*": "Si to 4 Mo; H to 1 Mo (×3)", "SiH2F*": "F to 1 Mo; Si to 7 Mo; H to 1 Mo (×2)", "H*": "H to 2 Mo"}, "along_the_path": {"before": {"eV_against_the_top_on_the_structures_mesh": -0.03, "parting_Si2–H4_Å": 1.76, "bonded": "Si to 4 Mo; H to 1 Mo (×3)"}, "top": {"eV_against_the_top_on_the_structures_mesh": 0.0, "parting_Si2–H4_Å": 2.09, "bonded": "Si to 4 Mo; H to 1 Mo (×3)"}, "after": {"eV_against_the_top_on_the_structures_mesh": -1.0, "parting_Si2–H4_Å": 4.63, "bonded": "Si to 3 Mo; H to 1 Mo (×2); H to 2 Mo"}}, "at_the_top": {"bonds_to_the_slab_Å": {"Si2–Mo(s)": [2.43, 2.82, 2.89, 3.15], "H3–Mo(s)": [1.93], "H4–Mo(s)": [1.82], "H5–Mo(s)": [2.0]}, "own_bonds_Å": {"F1–Si2": 1.62, "Si2–H3": 1.68, "Si2–H5": 1.62}, "bader_charge_e": -0.77, "bader_charges_e": {"F1": -0.86, "Si2": 1.7, "H3": -0.58, "H4": -0.41, "H5": -0.62}, "work_function_eV": {"clean": 4.27, "with_it": 4.74}, "d_band_centre_of_the_bonded_atoms_when_clean_eV": -0.12, "largest_move_of_a_slab_atom_Å": 0.14, "wavenumbers_cm-1": "171i 62 86 206 283 332 470 514 630 816 1118 1231 1277 1466 1472", "structure_Å": "F1 0.00 0.00 3.11; Si2 -0.47 0.33 1.60; H3 0.17 1.88 1.71; H4 -0.51 -1.76 1.60; H5 -2.03 0.67 1.89; Mo(s) -0.39 0.03 -0.81; Mo(s) -2.95 0.56 0.12; Mo(s) 0.36 -2.31 0.10; Mo(s) 1.22 2.01 0.10"}}, "doubts": ["Some of these results are doubtful; see the notes after them."], "notes_on_the_results": {"doubts": ["On PET-MAD the molecule broke as it landed in 35 of 40 tries, so it probably also has a faster way to split than this one."]}, "run_times": ["a search for a fragment's poses with the learned potential PET-MAD (89 atoms): 538 s on 16 vCPUs (Intel Xeon).", "a search for a step's saddles with the learned potential PET-MAD (89 atoms): 1,014 s on 16 vCPUs (Intel Xeon).", "rev-vdW-DF2 search for a saddle and its ends in our DFT code, with the learned potential PET-MAD choosing the steps (89 atoms): 799 s on 16 vCPUs (AMD EPYC).", "rev-vdW-DF2 relaxation of a slab in our DFT code (84 atoms): 71 s on 16 vCPUs (Intel Xeon).", "rev-vdW-DF2 single point on a slab in our DFT code, with a search for lower electronic states, 3 runs (84 to 89 atoms): 55 to 929 s each on 16 vCPUs (AMD EPYC, Intel Xeon).", "r²SCAN+rVV10 single point on a slab in our DFT code, with a search for lower electronic states, 2 runs (84 to 89 atoms): 183 to 270 s each on 16 vCPUs (AMD EPYC).", "optB88-vdW single point on a slab in our DFT code, with a search for lower electronic states, 2 runs (84 to 89 atoms): 81 to 117 s each on 16 vCPUs (Intel Xeon).", "RPBE single point on a slab in our DFT code, with a search for lower electronic states, 2 runs (84 to 89 atoms): 80 to 168 s each on 16 vCPUs (AMD EPYC, Intel Xeon).", "searches for saddles and their ends with a learned potential, and not DFT (89 atoms): 26 s on one shared H100.", "rev-vdW-DF2 force constants of an adsorbate by finite differences in our DFT code (89 atoms): 753 s on 16 vCPUs (Intel Xeon)."]}